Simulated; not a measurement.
{"formula": "PtRuO4", "space_group": "Cmmm", "property": "relaxed structure and formation energy", "method": {"name": "r²SCAN", "program": "our DFT code", "known_error": "On oxides and halides in our tests, it missed measured formation enthalpies by 0.07 eV per atom and volumes by 1% on average. Its competing phases and elements may have used any of our builds. Put on one zero, their energies agreed within 0.13 meV per atom in nine of ten, but about one magnetic run in fifty ended in another state."}, "notes": ["A learned potential took the relaxation's first steps, and DFT finished it. No distortion of lower symmetry was looked for, except any that an order of spins or orbitals brings, so the crystal may be unstable against one.", "The values with spin–orbit coupling rest on a further run, with no atom moved and the spins started along c. All the others leave it out. In our tests on six compounds, our DFT code and VASP differed by 0.01 eV per atom on average in the coupling's effect on the formation energy.", "The hull is built from a list of measured and predicted phases of these elements, in the same method. Most of those were relaxed by a learned potential and then loosely by DFT, which in a few left the potential's cell as it was.", "In our tests the cohesive energies of 22 transition metals missed by 0.4 eV per atom on average, and a compound carries its elements' errors in proportion.", "A label such as O1 counts that element's sites, in the structure's order.", "The formation energy is relative to fcc Pt, hcp Ru and O₂ molecules.", "Its two gaps alone don't show whether spin–orbit coupling has inverted the bands.", "Without a U, r²SCAN can turn an insulating oxide or halide with moments into a metal.", "The magnetic orders were compared without spin–orbit coupling, which is strong on Ru, and can change which is lowest.", "r²SCAN can give a metal moments that are too large, or that the real one lacks, and can choose the wrong order."], "caution": "Some of these results are doubtful; see the notes after them.", "values": {"formation_energy_eV_per_atom": -0.923, "energy_above_hull_meV_per_atom": 7, "cohesive_energy_eV_per_atom": 4.81, "band_gap_eV": 0.0, "states_at_fermi_level_per_eV_per_atom": 0.06, "unenhanced_sommerfeld_coefficient_mJ_per_K2_per_mol_of_atoms": 0.13, "density_g_per_cm3": 9.3, "volume_Å3_per_atom": 10.72, "magnetic_order": "antiferromagnetic", "kind_of_order_is_decided_in_this_method": true, "net_moment_μB_per_formula_unit": 0.0, "formation_energy_with_spin_orbit_eV_per_atom": -0.94, "band_gap_with_spin_orbit_eV": 0.07, "dimensions_of_bonding": 3, "is_polar": false, "nearest_neighbours_Å": {"Ru–O": 1.96, "Pt–O": 1.99}, "neighbours": {"Pt": "6 O (2 at 1.99 and 4 at 2.00 Å) [PtO₆ octahedron, angles 77 to 103°]", "Ru": "6 O (2 at 1.96 and 4 at 1.98 Å) [RuO₆ octahedron, angles 75 to 105°]", "O1": "1 Ru at 1.96 Å and 2 Pt at 2.00 Å", "O2": "2 Ru at 1.98 Å and 1 Pt at 1.99 Å"}, "shortest_distances_of_other_pairs_Å": {"Pt–Pt": 3.14, "Ru–Ru": 3.14, "Pt–Ru": 3.56}, "lowest_mixture_of_other_formulas": [{"formula": "PtO2", "space_group": "Pnnm", "share_of_atoms": 0.5, "formation_energy_eV_per_atom": -0.625, "structure_is_from": "the Materials Project"}, {"formula": "RuO2", "space_group": "P4_2/mnm", "share_of_atoms": 0.5, "formation_energy_eV_per_atom": -1.193, "structure_is_from": "the Materials Project"}], "energy_above_that_mixture_meV_per_atom": -14}, "structure": {"cell": {"a": 6.423, "b": 6.388, "c": 3.136}, "sites": [["Pt", "2a", 0, 0, 0], ["Ru", "2c", 0.5, 0, 0.5], ["O", "4h", 0.1944, 0, 0.5], ["O", "4i", 0, 0.3114, 0]], "relaxed_in": "r²SCAN", "before_relaxation": {"source": "a calculated one from the Open Quantum Materials Database", "space_group": "Cmmm", "cell": {"a": 6.403, "b": 6.411, "c": 3.159}, "sites": [["Pt", "2a", 0, 0, 0], ["Ru", "2c", 0.5, 0, 0.5], ["O", "4h", 0.1963, 0, 0.5], ["O", "4i", 0, 0.3112, 0]]}}, "notes_on_the_results": {"notes": ["The states at the Fermi level are averaged over about 0.1 eV. Its bands overlap so little that this average may be what gives it most of them, so they and the Sommerfeld coefficient are only rough.", "Through its 6 O, Pt shares edges with 2 Pt, and corners with 8 Ru. Through its 6 O, Ru shares edges with 2 Ru, and corners with 8 Pt.", "The crystal lies 7 meV per atom above another structure of this formula, one from Alexandria in space group I4_1md. That structure has a formation energy of −0.930 eV per atom and 10.7 Å³ per atom, and is listed with 12 atoms in its primitive cell. On its own mesh of k-points, that structure's gap is 0.2 eV in r²SCAN (a full calculation may find another magnetic order, and a gap that differs by about 1 eV).", "Any gap is under 0.05 eV, as the valence and conduction bands touch or nearly do. They are at most 0.03 eV apart."]}, "run_times": {"relaxation_and_ground_state": ["The learned potential PET-MAD, first guess at the structure, which DFT may not use (6 atoms): 18 s on 4 vCPUs (Intel Xeon).", "Our DFT code, r²SCAN single point, 11 runs: from 6 s (6 atoms, 448 k-points, light settings) to 21 s (6 atoms, 1,440 k-points, spin-polarised) on 4 vCPUs (AMD EPYC), summing to 2.1 min.", "Our DFT code, r²SCAN single point, 4 runs (spin-polarised): from 11 s (24 atoms, 128 k-points, light settings) to 13 s (12 atoms, 9×9×9 k-mesh) on 16 vCPUs (AMD EPYC), summing to 48 s.", "Our DFT code, r²SCAN relaxation, 2 runs (spin-polarised, 6 steps): 10 s (6 atoms, 576 k-points) and 14 s (12 atoms, 288 k-points) on 16 vCPUs (AMD EPYC).", "Our DFT code, r²SCAN single point with band energies, 3 runs (12 atoms, 9×9×9 k-mesh, spin-polarised): from 11 s (bands at 19 k-points) to 34 s (bands at 913 k-points) on 16 vCPUs (AMD EPYC), summing to 63 s.", "Our DFT code, r²SCAN single point with density of states (12 atoms, 192 k-points, 1,536-point k-mesh for the density of states, spin-polarised): 20 s on 16 vCPUs (AMD EPYC).", "Our DFT code, r²SCAN+SOC single point with density of states (12 atoms, 192 k-points, 1,536-point k-mesh for the density of states): 1.7 min on 16 vCPUs (AMD EPYC).", "Our DFT code, r²SCAN+SOC single point with band energies, 2 runs (12 atoms, 192 k-points): 17 s (bands at 13 k-points) and 24 s (with a search for the band edges over many further k-points) on 16 vCPUs (AMD EPYC).", "Together these used 89 vCPU-minutes."]}}